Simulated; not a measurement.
{"formula": "Rh2CuSi", "space_group": "P4/mmm", "property": "orbital make-up of the electronic states", "method": {"name": "r²SCAN, with Löwdin's projections of the states", "program": "our DFT code", "known_error": "In our tests on 61 crystals, our DFT code and VASP agreed within 0.05 eV on a centre and 1 point on a share nine times in ten, but another choice of orbitals often changes a share by 10 to 60% of itself, and typically moves a centre by 0.1 eV, or by 0.3 for an early metal's d and 0.7 for a metal's p."}, "notes": ["Our DFT code projects the states on free atoms' orbitals, made orthogonal by Löwdin's method, and our own script averages over energy, so counts and shares are approximate.", "A shell's centre is the mean energy of the middle 80% of its filled states, over all its element's atoms, and its marks are the means around their 10% and 90% points. Its count includes its share of the bonds, so a formally empty shell has one too.", "Energies are from the Fermi level, and states are counted down to −12 eV, or −17 for Si 3p. A shell may have gaps between its marks, so its centre is a mean and needn't be a level. Weight in a distant band can pull a mark far out, and the centre too.", "Densities of states are of both spins, and are converged to about 5%, except beside narrow peaks and in dips. Those at the Fermi level are averaged over about 0.1 eV, so beside a steep edge they take in its tail.", "The rest of the states lies in shells that aren't named, such as most elements' outer s, or in no orbital, as between the atoms. Most metals' empty p shells aren't projected on, so their neighbours' counts and shares take in part of that weight."], "structure": {"cell": {"a": 2.876, "c": 6.095}, "sites": [["Rh", "2g", 0, 0, 0.2722], ["Cu", "1c", 0.5, 0.5, 0], ["Si", "1d", 0.5, 0.5, 0.5]], "relaxed_in": "r²SCAN", "starting_structure": "a calculated one from the Alexandria database"}, "values": {"filled_shells": {"Rh 4d": {"electrons_per_atom": 8.5, "centre_eV": -3.05, "lower_mark_eV": -5.8, "upper_mark_eV": -0.8}, "Cu 3d": {"electrons_per_atom": 9.7, "centre_eV": -2.24, "lower_mark_eV": -3.9, "upper_mark_eV": -0.9}, "Si 3p": {"electrons_per_atom": 2.6, "centre_eV": -5.23, "lower_mark_eV": -8.5, "upper_mark_eV": -1.7}}, "states_at_the_fermi_level_per_eV_per_atom": 0.37, "mean_states_per_eV_per_atom_in_ranges_from_the_fermi_level": {"−1.5 to 0 eV": 1.12, "−0.3 to 0 eV": 0.49, "0 to 0.3 eV": 0.28, "0 to 1.5 eV": 0.31}, "shares_at_the_fermi_level_percent": {"Rh 4d": 70, "Cu 3d": 13, "Si 3p": 7, "the rest": 10}, "states_at_the_fermi_level_per_eV_per_atom_of_its_element": {"Rh 4d": 0.53, "Cu 3d": 0.2, "Si 3p": 0.099}}, "ground_state": {"method": "r²SCAN", "program": "our DFT code", "energy_above_hull_meV_per_atom": 43, "magnetic_order": "none"}, "notes_on_the_results": {"notes": ["Within 1.5 eV of the Fermi level the density of states, per eV and atom and averaged over about 0.1 eV, is highest (1.64) at −1.05 eV. Within 1.5 eV of the Fermi level it is lowest (0.20) at +0.40 eV.", "The remaining notes are on the crystal's structure and ground state.", "The crystal lies 43 meV per atom above another structure of this formula, one from the Materials Project in space group Fm-3m."]}, "run_times": {"this_property": ["Our DFT code, r²SCAN single point with density of states (4 atoms, 864 k-points, 5,819-point k-mesh for the density of states): 29 s on 4 vCPUs (Intel Xeon)."]}}